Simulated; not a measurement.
{"formula": "Tb2Ti2O7", "space_group": "Fd-3m", "property": "elastic stiffness", "method": {"name": "r²SCAN, from the stresses under strains of about 1% with the atoms relaxed, at 0 K", "program": "our DFT code", "known_error": "In our tests of r²SCAN on semiconductors and insulators without moments, the bulk modulus was typically 6% from the measured one (167 crystals), and the shear modulus 4%, mostly too high (57)."}, "notes": ["The constants are the independent ones, in Voigt's notation.", "The first three moduli are a polycrystal's, as Hill's means of Reuss's and Voigt's bounds, and they give the sound speeds and the Debye temperature. The hydrostatic bulk modulus is a single crystal's, in the limit of zero pressure. The minimum conductivity is Cahill's estimate of what vibrations alone would carry in the same solid fully disordered, at high temperature, and isn't the crystal's.", "An elastically stable crystal can still have unstable vibrations.", "With 4f held in the core, any softening from those electrons' order or their response to a strain is left out. In our tests on 19 such crystals of trivalent lanthanides, eight of them elements, the bulk modulus was typically 4% from the measured one.", "The remaining notes are on the crystal's structure and ground state.", "A real form can lie above another if it is made at high pressure or temperature. DFT can also misrank two forms, as r²SCAN puts rutile above anatase, and hcp Co above bcc.", "Tb is calculated as trivalent, with its 4f electrons held in the core, so their moment and levels are left out. Its PAW file is pslibrary's, regenerated with an added f projector that was set by agreement with VASP.", "Tb's filled 4f level can really lie above the anions' bands, and narrow the gap greatly.", "The gap in r²SCAN is usually too narrow, unless a real 4f level lies inside it."], "values": {"bulk_modulus_GPa": 207, "shear_modulus_GPa": 112, "young_modulus_GPa": 284, "poisson_ratio": 0.27, "elastically_stable": true, "elastic_constants_GPa": {"C11": 364, "C12": 129, "C44": 108}, "density_g_per_cm3": 6.74, "hydrostatic_bulk_modulus_GPa": 207, "bulk_modulus_bounds_GPa": [207, 207], "shear_modulus_bounds_GPa": [112, 112], "universal_anisotropy_index": 0.01, "bulk_over_shear_modulus": 1.86, "young_moduli_along_x_y_z_GPa": [296, 296, 296], "linear_compressibilities_along_x_y_z_per_TPa": [1.61, 1.61, 1.61], "longitudinal_sound_speed_km_per_s": 7.27, "transverse_sound_speed_km_per_s": 4.07, "mean_sound_speed_km_per_s": 4.53, "debye_temperature_K": 593, "minimum_lattice_thermal_conductivity_W_per_m_K": 1.7}, "measured": ["The measured bulk modulus is 206.3 GPa, at room temperature, by resonant ultrasound spectroscopy, on a single crystal (Luan, thesis, 2011).", "The measured elastic constants are C₁₁ = 349.7 GPa, C₁₂ = 134.5 GPa and C₄₄ = 97.2 GPa, at room temperature, by resonant ultrasound spectroscopy, on a single crystal (Luan, thesis, 2011).", "Crystals usually soften as they warm, so a modulus that is measured at room temperature tends to lie below the true one at 0 K.", "Measured: bulk modulus 199 GPa (high-pressure X-ray diffraction).", "Measured: density 6700 kg/m³."], "structure": {"origin_choice": 2, "cell": {"a": 10.119}, "sites": [["Tb", "16c", 0, 0, 0], ["Ti", "16d", 0.5, 0.5, 0.5], ["O", "8a", 0.125, 0.125, 0.125], ["O", "48f", 0.4208, 0.125, 0.125]], "relaxed_in": "r²SCAN", "starting_structure": "a calculated one from the Materials Project"}, "ground_state": {"method": "r²SCAN", "program": "our DFT code", "energy_above_hull_meV_per_atom": 16, "magnetic_order_without_4f_moments": "none"}, "notes_on_the_results": {"notes": ["The remaining notes are on the crystal's structure and ground state.", "The crystal lies 16 meV per atom above another structure of this formula, one from the Materials Project in space group P2_1."]}, "run_times": {"this_property": ["Our DFT code, r²SCAN relaxation in a fixed cell for the elastic constants, 2 runs (22 atoms, 4×4×4 k-mesh, 3 steps): 7 to 9 s each on 16 vCPUs (AMD EPYC)."]}}